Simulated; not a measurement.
{"formula": "CoSn2", "space_group": "Cmce", "property": "Mössbauer parameters", "of": {"nucleus": "119Sn"}, "method": {"name": "r²SCAN", "program": "dft", "known_error": "In our tests its isomer shifts missed 27 measured ones by 0.12 mm/s on average, and its splittings were typically a quarter off, and too large for tin(II)."}, "notes": ["The parameters are for atoms at rest. Velocities are for the γ ray of 23.87 keV. The splitting has the sign of eQVzz, for the excited level's tabulated quadrupole moment Q of −132 mb (Stone, IAEA, INDC(NDS)-0833, 2021). A site's number counts its element's sites in the structure's order.", "The hyperfine field rests on the calculated magnetic order, leaves out its orbital and dipolar parts, and isn't given as a value. At Sb in Pd₂MnSb it was 15% too large (Phys. Rev. C 13, OSTI 7362589).", "The isomer shift is against CaSnO₃ or SnO₂, from the density at the nucleus by a straight line that is fitted to the measured shifts of 27 sites. How well it ranks similar crystals hasn't been tested.", "Spin–orbit coupling is left out, which can move the gradients at and beside Sn. In our tests it moved some heavy elements' by next to nothing, and Bi's in Bi₂Se₃ by over half.", "The gradients are those of the magnetic state, whose order, uneven filling of the orbitals or slight distortion can give a site a gradient or an asymmetry that the structure's symmetry forbids.", "The remaining notes are on the crystal's structure and ground state.", "r²SCAN puts the magnetic metals Cr, Fe and Co too low in energy beside many of their compounds, so one that has been made can seem unstable, most of all where that element is among its competing phases. r²SCAN puts grey tin, the reference for Sn, about 0.1 eV per atom too far below white tin, the metal (against the real difference in Mehl et al., arXiv:2010.07168). So a metal's formation energy can be about 0.1 eV too high for each Sn atom, as our fit to measured intermetallics also finds, with a wide scatter. That changes its energy above the hull only where elemental Sn is a competing phase."], "caution": "The crystal's structure or ground state is in some doubt; see the notes after the results.", "values": {"sites": {"Sn1": {"isomer_shift_mm_per_s": 1.77, "quadrupole_splitting_mm_per_s": 0.36, "Vzz_1e21_V_per_m2": -4.36, "asymmetry": 0.08, "Vzz_axis": "at 44° to its shortest bond (to Co)", "contact_hyperfine_field_T": null}, "Sn2": {"isomer_shift_mm_per_s": 1.95, "quadrupole_splitting_mm_per_s": 1.06, "Vzz_1e21_V_per_m2": -12.8, "asymmetry": 0.1, "Vzz_axis": "at 35° to its shortest bond (to Co)", "contact_hyperfine_field_T": null}}, "mean_isomer_shift_mm_per_s": 1.86}, "structure": {"cell": {"a": 11.828, "b": 6.179, "c": 6.183}, "sites": [["Co", "8d", 0.1155, 0, 0], ["Sn", "8e", 0.25, 0.2452, 0.25], ["Sn", "8f", 0, 0.1664, 0.6671]], "relaxed_in": "r²SCAN", "starting_structure": "a calculated one from the Open Quantum Materials Database"}, "ground_state": {"method": "r²SCAN", "program": "dft", "energy_above_hull_meV_per_atom": 70, "magnetic_order": "antiferromagnetic", "kind_of_order_is_decided_in_this_method": false}, "notes_on_the_results": {"notes": ["At Sn1 the calculation gives a contact hyperfine field of zero.", "At Sn2 the calculation gives a contact hyperfine field of zero.", "By Löwdin's projections, Sn1's valence shell holds 1.39 s and 2.67 p electrons, of which the p orbital along the axis of Vzz holds 0.92 electrons, and the two across it 0.88 each on average; Sn2's valence shell holds 1.45 s and 2.69 p electrons, of which the p orbital along the axis of Vzz holds 1.01 electrons, and the two across it 0.84 each on average. These counts move charge from anions to cations, so they compare only between sites with like neighbours, and to about 0.03 electron. In our tests an imbalance of under 0.2 electron followed the gradient poorly. In a few test crystals an s electron was worth about +3.6 mm/s of shift, and a p electron −0.4.", "The remaining notes are on the crystal's structure and ground state.", "Another structure of this formula, one built by analogy with a form of IrSn₂, in space group Fm-3m, lies 13 meV per atom below the crystal.", "The magnetic order is undecided, since the lowest states are too close to rank with confidence. DFT often gives a metal weak moments that the real one lacks, so this one's may not be real."]}, "run_times": {"this_property": ["r²SCAN single point with electric field gradients, 2 runs (12 atoms, spin-polarised): 66 s (448 k-points) and 2.5 min (972 k-points) on 16 vCPUs (AMD EPYC).", "r²SCAN single point (12 atoms, 448 k-points, spin-polarised): 98 s on 16 vCPUs (AMD EPYC).", "Together these used 84 vCPU-minutes."]}}